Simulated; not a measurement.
{"formula": "BiInS2", "space_group": "P2_1/m", "property": "band gap under pressure", "method": {"name": "r²SCAN+rVV10, from cells of slightly less and more volume with the shape and atoms relaxed, at 0 K", "program": "dft", "known_error": "In our tests of r²SCAN on nine mostly stiff crystals without moments, the gap's dE/d ln V was on average 1.0 eV from the measured one and its dE/dP 7 meV per GPa, though a soft crystal's error per GPa can be many times that."}, "notes": ["Its molecules, chains or layers are only weakly bound to one another, so the modulus, and any slope per GPa, is rough.", "The remaining notes are on the crystal's structure and ground state.", "The ground state's two gaps alone don't show whether spin–orbit coupling has inverted the bands.", "Without spin–orbit coupling, the gap in r²SCAN+rVV10 of a compound of Pb, Bi or Po can be far wider than the real one, as it is in PbTe and Bi₂Te₃.", "With spin–orbit coupling a gap in r²SCAN+rVV10 is usually too narrow, unless the bands are inverted, so it needn't be nearer the real one than the gap without."], "caution": "Some of these results are doubtful; see the notes after them.", "values": {"gap_slope_with_pressure_meV_per_GPa": null, "gap_slope_with_log_volume_eV": null, "least_direct_gap_slope_with_log_volume_eV": -1.22, "hydrostatic_bulk_modulus_GPa": 34.8}, "structure": {"cell": {"a": 6.409, "b": 3.901, "c": 9.163, "beta": 105.32}, "sites": [["Bi", "2e", 0.0618, 0.25, 0.319], ["In", "2e", 0.4239, 0.25, 0.1584], ["S", "2e", 0.3115, 0.25, 0.8532], ["S", "2e", 0.7369, 0.25, 0.5106]], "relaxed_in": "r²SCAN+rVV10", "starting_structure": "a calculated one from the Alexandria database"}, "ground_state": {"method": "r²SCAN+rVV10", "program": "dft", "energy_above_hull_meV_per_atom": 158, "band_gap_eV": 0.61, "band_gap_with_spin_orbit_eV": 0.37, "magnetic_order": "none"}, "notes_on_the_results": {"notes": ["With 2% less and more volume (steps of 0.02 in ln V), and the shape and atoms relaxed, the pressure changes by +0.76 and −0.64 GPa, which is a bulk modulus of 34.8 GPa. Each 1% of volume changes a by 0.20%, b by 0.18% and c by 0.50%, and the angles too.", "The r²SCAN+rVV10 gap changes by −31 meV when squeezed and by −33 meV when stretched. Those make no single slope, as the bottom of the conduction bands moves to another k-point when squeezed. The squeezed side alone gives a dE/d ln V of 1.56 eV and the stretched side −1.67, and neither counts as a result.", "The least direct gap changes by +26 meV when squeezed and by −23 meV when stretched, so its dE/d ln V is −1.22 eV and its dE/dP is 35.0 meV per GPa.", "Spin–orbit coupling may invert the bands, and these values, which leave it out, could then be far off.", "The remaining notes are on the crystal's structure and ground state.", "Another structure of this formula, one from Alexandria in space group P2_1/m too but with its atoms arranged differently, lies 129 meV per atom below the crystal."]}, "run_times": {"this_property": ["r²SCAN+rVV10 relaxation in a fixed cell, 9 runs (8 atoms, 168 k-points): from 8 s (1 step) to 20 s (7 steps) on 16 vCPUs (AMD EPYC), summing to 2.1 min.", "r²SCAN+rVV10 single point with band energies, 3 runs (8 atoms, bands at 58 k-points): from 5 s to 8 s (both of those: 96 k-points) on 16 vCPUs (AMD EPYC), summing to 19 s.", "Together these used 39 vCPU-minutes."]}}